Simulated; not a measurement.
{"formula": "CuInS2", "space_group": "I-42d", "property": "relaxed structure and ground state", "method": {"name": "B3LYP", "program": "dft", "in_general": "The crystal is relaxed with density functional theory in a plane-wave PAW code, using B3LYP, a hybrid functional that was fitted to molecules, with a fifth of exact exchange, with spin. DFT starts from a learned potential's guess (PET-MAD or PET-OMat) where that lies near the starting structure, and from the starting structure too where the guess goes far. A few collinear magnetic orders are tried wherever a moment survives, and the relaxation keeps the starting symmetry unless such an order lowers it. All this is at 0 K, for perfectly ordered crystals, without zero-point energy, spin–orbit coupling, a Hubbard U or long-range dispersion forces. Here r²SCAN relaxes each crystal first and searches its magnetic orders. B3LYP then relaxes it again on a coarser k-mesh, and its energy is corrected to the usual mesh by the change that r²SCAN shows between the two. In HSE06, where we tested it, that leaves an error of about 2 meV per atom in an insulator, and up to 20 in a metal. Where both functionals give a crystal no moments and a gap of over 0.15 eV, and r²SCAN shows that the coarser mesh displaces its structure, that is corrected in the same way."}, "values": {"volume_Å3_per_atom": 22.64, "density_g_per_cm3": 4.45, "formation_energy_eV_per_atom": -0.671, "band_gap_eV": 1.41, "least_direct_gap_eV": 1.41, "magnetic_order": "none"}, "structure": {"cell": {"a": 5.647, "c": 11.36}, "sites": [["Cu", "4a", 0, 0, 0], ["In", "4b", 0, 0, 0.5], ["S", "8d", 0.2319, 0.25, 0.125]], "relaxed_in": "B3LYP", "starting_structure": "a measured one from the Crystallography Open Database", "before_relaxation": {"space_group": "I-42d", "cell": {"a": 5.523, "c": 11.12}, "sites": [["Cu", "4a", 0, 0, 0], ["In", "4b", 0, 0, 0.5], ["S", "8d", 0.214, 0.25, 0.125]]}}, "measured": ["Measured at an unlisted temperature: a = 5.523 Å and c = 11.120 Å (Brandt et al., Solid State Communications, 1973; COD 9009929). The relaxed volume is 6.8% larger. In the measured cell, the relaxed fractional coordinates put every atom within 0.10 Å of its measured place."], "notes_on_the_results": {"notes": ["Relaxed CuInS₂: space group I-42d, 8 atoms in the primitive cell, 22.64 Å³ per atom, 4.45 g/cm³", "Neighbours: Cu has 4 S at 2.39 Å [CuS₄ tetrahedron]. In has 4 S at 2.51 Å [InS₄ tetrahedron]. S has 2 Cu at 2.39 Å and 2 In at 2.51 Å. The shortest Cu–In distance is 3.99 Å.", "Formation energy: −0.671 eV per atom, from fcc Cu (space group Fm-3m), tetragonal In (space group I4/mmm) and orthorhombic S₈ (space group Fddd).", "Magnetism: no moments. No lower state with moments came from a search in r²SCAN, or from a start with high spins in B3LYP.", "r²SCAN had relaxed the crystal to 21.21 Å³ per atom.", "Band gap (B3LYP): 1.41 eV, direct, at Γ. On this structure r²SCAN's gap is 0.25 eV, and direct."]}, "run_times": {"this_calculation": ["r²SCAN single point, 7 runs (8 atoms): from 7 s (75 k-points, spin-polarised, light settings) to 15 s (256 k-points) on 4 vCPUs, summing to 73 s.", "r²SCAN relaxation (8 atoms, 147 k-points, 4 steps): 66 s on 4 vCPUs (Intel Xeon).", "B3LYP single point, 5 runs (8 atoms, 75 k-points): from 21 s to 61 s (spin-polarised) on 16 vCPUs, summing to 3.1 min.", "PBEsol+U single point (8 atoms, 16 k-points, spin-polarised): 4 s on 4 vCPUs (Intel Xeon 6975P-C).", "B3LYP relaxation (8 atoms, 75 k-points, 5 steps): 1.7 min on 16 vCPUs (AMD EPYC).", "r²SCAN single point with band energies, 3 runs (8 atoms, 147 k-points): from 11 s (bands at 3 k-points) to 22 s (bands at 70 k-points) on 4 vCPUs, summing to 45 s.", "Together these used 89 vCPU-minutes."]}}